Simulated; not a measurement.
{"formula": "Sr2LaAl9", "space_group": "R-3m", "property": "plasma frequency and Fermi velocity", "method": {"name": "r²SCAN", "program": "The DFT code and BoltzTraP2 26.3.1", "known_error": "In our tests on 28 metals, its plasma frequencies missed the measured ones by 13% in the median and were mostly too high, most of all in the magnets Fe and FeSn, at 1.7 and 2.6 times the measured."}, "notes": ["BoltzTraP2 interpolated the bands from 663 irreducible k-points. The sums over the Fermi surface are at 300 K, without spin–orbit coupling. The plasma frequency is Drude's, unscreened. All electrons are taken to have one mean free path λ, which isn't calculated. Correlations that make electrons heavier are left out."], "values": {"plasma_frequency_eV": 3.67, "rms_fermi_velocity_1e5_m_per_s": 5.01, "resistivity_times_mean_free_path_1e-16_ohm_m2": 20.3, "lowest_plasma_frequency_eV": 3.27, "highest_plasma_frequency_eV": 3.85, "resistivity_times_mean_free_path_along_best_axis_1e-16_ohm_m2": 18.9, "resistivity_times_mean_free_path_along_worst_axis_1e-16_ohm_m2": 23.7}, "structure": {"cell": {"a": 5.76, "c": 27.08}, "sites": [["Sr", "6c", 0, 0, 0.142], ["La", "3a", 0, 0, 0], ["Al", "3b", 0, 0, 0.5], ["Al", "6c", 0, 0, 0.335], ["Al", "18h", 0.1646, 0.8354, 0.2537]], "relaxed_in": "r²SCAN", "starting_structure": "a calculated one from the Alexandria database"}, "ground_state": {"method": "r²SCAN", "program": "dft", "energy_above_hull_meV_per_atom": 41, "magnetic_order": "none"}, "notes_on_the_results": {"notes": ["The plasma frequency is 3.85 eV in the ab plane and 3.27 along c, with a root mean square of 3.67. On their own k-mesh, these sums have 0.44 states per eV and atom at the Fermi level.", "The resistivity times λ is 18.9 × 10⁻¹⁶ Ω m² in the ab plane and 23.7 along c, with a harmonic mean of 20.3."]}, "run_times": {"this_property": ["r²SCAN single point with band energies (12 atoms, 196 k-points, bands at 40 k-points): 33 s on 4 vCPUs (Intel Xeon).", "r²SCAN single point with band energies, 6 runs (12 atoms, 196 k-points): from 10 s (bands at 98 k-points) to 17 s (bands at 663 k-points) on 16 vCPUs (AMD EPYC), summing to 82 s.", "BoltzTraP2, band interpolation and Boltzmann transport, 4 runs (12 atoms, 6 bands): from 3 s (40 irreducible k-points) to 7 s (663 irreducible k-points) on 4 vCPUs (AMD EPYC), summing to 17 s.", "Together these used 25 vCPU-minutes."]}}